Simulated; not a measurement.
{"formula": "Ca2IrPt3Ge4", "space_group": "P-4m2", "property": "orbital make-up of the electronic states", "method": {"name": "r²SCAN, with Löwdin's projections of the states", "program": "our DFT code", "known_error": "In our tests on 61 crystals, our DFT code and VASP agreed within 0.05 eV on a centre and 1 point on a share nine times in ten, but another choice of orbitals often changes a share by 10 to 60% of itself, and typically moves a centre by 0.1 eV, or by 0.3 for an early metal's d and 0.7 for a metal's p."}, "notes": ["Our DFT code projects the states on free atoms' orbitals, made orthogonal by Löwdin's method, and our own script averages over energy, so counts and shares are approximate.", "A shell's centre is the mean energy of the middle 80% of its filled states, over all its element's atoms, and its marks are the means around their 10% and 90% points. Its count includes its share of the bonds, so a formally empty shell has one too.", "Energies are from the Fermi level, and states are counted down to −12 eV, or −17 for Ge 4s and Ge 4p. A shell may have gaps between its marks, so its centre is a mean and needn't be a level. Weight in a distant band can pull a mark far out, and the centre too.", "Densities of states are of both spins, and are converged to about 5%, except beside narrow peaks and in dips. Those at the Fermi level are averaged over about 0.1 eV, so beside a steep edge they take in its tail.", "The rest of the states lies in shells that aren't named, such as most elements' outer s, or in no orbital, as between the atoms. Most metals' empty p shells aren't projected on, so their neighbours' counts and shares take in part of that weight.", "The empty d shell of Ca is projected on for the shares, and not for the counts.", "The d shell of Ca is wide enough to take in part of the neighbours' states, so its weight at the Fermi level can be too high.", "These states are calculated without spin–orbit coupling, which would split Ir 5d and Pt 5d."], "structure": {"cell": {"a": 4.168, "c": 10.562}, "sites": [["Ca", "2g", 0, 0.5, 0.2509], ["Ir", "1a", 0, 0, 0], ["Pt", "1b", 0.5, 0.5, 0], ["Pt", "2g", 0, 0.5, 0.6343], ["Ge", "1c", 0.5, 0.5, 0.5], ["Ge", "1d", 0, 0, 0.5], ["Ge", "2g", 0, 0.5, 0.8673]], "relaxed_in": "r²SCAN", "starting_structure": "a calculated one from the Alexandria database"}, "values": {"filled_shells": {"Ir 5d": {"electrons_per_atom": 8.2, "centre_eV": -3.21, "lower_mark_eV": -5.7, "upper_mark_eV": -1.5}, "Pt 5d": {"electrons_per_atom": 9.0, "centre_eV": -4.15, "lower_mark_eV": -6.1, "upper_mark_eV": -2.2}, "Ge 4s": {"electrons_per_atom": 1.5, "centre_eV": -9.35, "lower_mark_eV": -11.5, "upper_mark_eV": -2.6}, "Ge 4p": {"electrons_per_atom": 3.0, "centre_eV": -4.11, "lower_mark_eV": -7.2, "upper_mark_eV": -0.7}}, "states_at_the_fermi_level_per_eV_per_atom": 0.31, "mean_states_per_eV_per_atom_in_ranges_from_the_fermi_level": {"−1.5 to 0 eV": 0.38, "−0.3 to 0 eV": 0.33, "0 to 0.3 eV": 0.36, "0 to 1.5 eV": 0.41}, "shares_at_the_fermi_level_percent": {"Ge 4p": 37, "Pt 5d": 20, "Ca 3d": 17, "Ir 5d": 11, "Ge 4s": 6, "the rest": 8}, "states_at_the_fermi_level_per_eV_per_atom_of_its_element": {"Ca 3d": 0.26, "Ir 5d": 0.34, "Pt 5d": 0.21, "Ge 4s": 0.048, "Ge 4p": 0.29}}, "ground_state": {"method": "r²SCAN", "program": "our DFT code", "energy_above_hull_meV_per_atom": 9, "magnetic_order": "none"}, "notes_on_the_results": {"notes": ["Within 1.5 eV of the Fermi level the density of states, per eV and atom and averaged over about 0.1 eV, is highest (0.56) at +0.70 eV. Within 1.5 eV of the Fermi level it is lowest (0.23) at +1.45 eV."]}, "run_times": {"this_property": ["Our DFT code, r²SCAN single point with density of states, 2 runs (10 atoms, 324 k-points, 1,792-point k-mesh for the density of states): 34 to 40 s each on 16 vCPUs (AMD EPYC).", "Of these, the runs added for the analysis of the shells (methods run: r²SCAN) used 9.1 vCPU-minutes.", "Of these, the runs added for the analysis of the Fermi level (methods run: r²SCAN) used 11 vCPU-minutes.", "A calculation may also rest on runs that weren't added for it."]}}